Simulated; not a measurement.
{"formula": "Y2Ru2Ge", "space_group": "C2/c", "property": "Mössbauer parameters", "of": {"nucleus": "99Ru"}, "method": {"name": "r²SCAN", "program": "dft", "known_error": "In our tests its isomer shifts missed 11 measured ones by 0.06 mm/s on average, of a range of 1.9."}, "notes": ["The parameters are for atoms at rest. Velocities are for the γ ray of 89.4 keV. The coupling is eQVzz, for the excited level's tabulated quadrupole moment Q of +231 mb (Stone, IAEA, INDC(NDS)-0833, 2021).", "The isomer shift is against Ru metal, from the density at the nucleus by a straight line that is fitted to the measured shifts of 11 sites. Four of those are complex ions, which we calculated in salts of our own choice. We haven't compared this nucleus's calculated couplings with measured ones."], "values": {"sites": {"Ru": {"isomer_shift_mm_per_s": 0.05, "quadrupole_coupling_mm_per_s": -0.5, "Vzz_1e21_V_per_m2": -6.4, "asymmetry": 0.55, "Vzz_axis": "towards a neighbouring Ru"}}}, "structure": {"cell": {"a": 9.867, "b": 5.462, "c": 7.679, "beta": 103.94}, "sites": [["Y", "8f", 0.1428, 0.1528, 0.1437], ["Ru", "8f", 0.1388, 0.3464, 0.511], ["Ge", "4e", 0, 0.6147, 0.25]], "relaxed_in": "r²SCAN", "starting_structure": "a calculated one from the Alexandria database"}, "ground_state": {"method": "r²SCAN", "program": "dft", "energy_above_hull_meV_per_atom": 60, "magnetic_order": "none"}, "notes_on_the_results": {"notes": ["By Löwdin's projections, Ru's d orbitals hold 7.52 electrons, and dxy + dx²−y² − (dxz + dyz)/2 − dz² is +0.27, with z along the axis of Vzz. These counts move charge from anions to cations, so they compare only between sites with like neighbours, and to about 0.03 electron. A positive imbalance makes Vzz more positive, but uneven p orbitals, which aren't counted, often outweigh it."]}, "run_times": {"this_property": ["r²SCAN single point with electric field gradients, 2 runs (10 atoms): 19 s (1,008 k-points) and 33 s (1,920 k-points) on 16 vCPUs (AMD EPYC).", "r²SCAN single point (10 atoms, 486 k-points): 16 s on 16 vCPUs (AMD EPYC).", "Together these used 18 vCPU-minutes."]}}